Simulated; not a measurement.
{"step": "Co(CH2CHCH2)(CO)2* → Co(CO)2* + CH2CHCH2*", "face": "CoSi(100)", "about": "Part of a network of reactions for the thermal atomic layer deposition of CoSi on itself. The slab was cut from the crystal at rev-vdW-DF2's lattice (a = 4.419 Å), and is 7.5 Å thick, with its lowest 50% of atoms held and Co and Si outermost. In rev-vdW-DF2 it had the lowest surface energy, by only 1 to 3%, of 29 endings of 6 low-index faces that aren't polar, each in its smallest cell, at chemical potentials midway between those of the film's equilibria with its two neighbouring solids. In rev-vdW-DF2's tests of this slab with Cl, CO and an adatom, a finer k-mesh than the energies' moved an energy of adsorption by up to 0.008 eV (0.5%), a wider cell (where the site was the same) by 0.005 eV (0.3%), and more held layers by 0.01 eV (0.7%), where the percentages are of those energies' mean size. The clean slab has no moment in rev-vdW-DF2, but r²SCAN+rVV10 has a magnetic state that is 20 meV an atom lower, which isn't used.", "method": "Plane-wave PAW DFT in our DFT code. rev-vdW-DF2 made the structures and vibrations, from starts that learned potentials proposed, and r²SCAN+rVV10, optB88-vdW and RPBE are single points on those structures. optB88-vdW is close kin to rev-vdW-DF2, so their agreement shows little, and RPBE has no dispersion, so it binds large fragments too weakly. A star marks what is adsorbed. Each fragment is alone in its cell on a clean face, where a film that grows is crowded and rough. Energies are electronic, with no zero-point energy unless they say so. The slab is Co48Si48, with its lowest 48 atoms held, in a cell of 1.17 nm² by 25 Å, with a dipole correction. Its k-mesh is 2×2 shifted for structures and 3×3 for energies, which are extrapolated from a Gaussian smearing of 0.2 eV. Each energy had a search for lower electronic states. rev-vdW-DF2's also tested for a magnet, and the other methods have spin only where it found one. Wavenumbers are with the slab held still, so by the reduced mass the stretch of a bond to one of its atoms is too low, by up to about half where that atom is much the lighter. Reactants and products are each at their lowest found, and apart, from runs that aren't among those timed here. Atoms count as bonded within 1.22 times the sum of their covalent radii plus 0.1 Å, and hollows of different stacking aren't told apart.", "search": "The learned potential PET-MAD began 32 scans, and refined the lowest, which it also tried at 24 other places. Another learned potential climbed from 32 copies of the lowest tops. DFT tried 3 of the lowest paths, and a lower one may exist. Moves between sites and conformers are taken to be faster than the step. One calculator jumped between all these structures, which is the likely cause of any warning on its trajectory's energy.", "known_errors": ["Against 15 barriers of small molecules on Ru, Rh, Ir and NiAl, derived from measurements (three are those of functionals that match molecular beams, one of them RPBE), the mean absolute error was 0.41 eV (46% of the mean size) in rev-vdW-DF2, 0.50 (55%) in r²SCAN+rVV10, 0.35 (39%) in optB88-vdW and 0.16 (18%) in RPBE. On average rev-vdW-DF2 put the 7 from the gas 0.56 eV (77%) too low, the 5 splittings on the surface 0.29 eV (31%) too low and the 3 recombinations 0.28 eV (22%) too high. In rev-vdW-DF2, 29 differences between them of over 0.2 eV (0.87 on average) were 58% off, and 86% had the right sign. So rev-vdW-DF2 missed our pass mark (0.2 eV and 25%, with differences under 50% off and 85% right in sign). RPBE met it. Trends between faces are barely tested. No measured case had a halogen, a precursor or a large ligand, or was on Mo or a silicide.", "In all 26 whole reactions that were checked against tabulated enthalpies (of metal halides, carbonyls and RuO₄), all four methods put the way from the gaseous precursor to the film too far uphill, by a mean 1.6 to 1.9 eV a molecule (47% to 57% of the mean size). Their spread doesn't show this error, and how it's shared among the steps is unknown.", "A random 162 steps were searched again on PET-MAD alone, about three times as hard and from another seed. In rev-vdW-DF2 its top was over 0.1 eV lower (about 14% of a typical barrier) in 24, and that much higher in 11. Only 10 of the lower ones were converged saddles that lead to the products, and those were at most 0.5 eV lower.", "As a test of the program alone, VASP made r²SCAN+rVV10 single points on the same structures for 1099 steps of smaller fragments without spin. Its barriers differed from our DFT code's by a mean 0.004 eV (0.6% of their mean size), and by at most 0.03."], "outcome": "The top is a saddle that was converged on DFT's forces, with a negative curvature along its mode. DFT relaxations from its two sides gave the structures before and after it. Those could stop at 0.05 eV/Å, so either may be a shelf and no true minimum.", "top_above_the_reactants_eV": {"rev-vdW-DF2": 0.74, "r²SCAN+rVV10": 0.74, "optB88-vdW": 0.66, "RPBE": 0.54, "range": "0.20 eV, 30% of their mean size (0.08 eV without RPBE)"}, "reaction_energy_eV": {"rev-vdW-DF2": -0.33, "r²SCAN+rVV10": -0.34, "optB88-vdW": -0.36, "RPBE": -0.54, "range": "0.21 eV, 54% of their mean size (0.03 eV without RPBE)", "signs": "agree"}, "rates": {"about": "By transition-state theory, at kT/h over the highest in free energy of the top and the two sides, with no tunnelling, diffusion or count of equivalent paths. Where two fragments meet, a constant is per site, and is to be multiplied by both coverages. The adsorbate's atoms vibrate harmonically on a rigid slab, with imaginary modes and those under 50 cm⁻¹ raised to that, which understates the entropy of what is loosely bound.", "°C": [200, 300, 400], "forward": {"rev-vdW-DF2_zero_point_change_to_the_top_eV": -0.05, "rev-vdW-DF2_prefactor_over_the_top_at_300_°C_per_s": "1.4e+13", "log10_rate_constant_per_s": {"rev-vdW-DF2": [5.7, 7.1, 8.0], "r²SCAN+rVV10": [5.7, 7.0, 8.0], "optB88-vdW": [6.6, 7.8, 8.6], "RPBE": [7.9, 8.8, 9.5], "range": [2.2, 1.8, 1.5], "range_without_RPBE": [0.9, 0.8, 0.6]}}, "backward": {"rev-vdW-DF2_zero_point_change_to_the_top_eV": -0.06, "rev-vdW-DF2_prefactor_over_the_top_at_300_°C_per_s": "9.4e+12", "log10_rate_constant_per_s": {"rev-vdW-DF2": [2.2, 4.1, 5.5], "r²SCAN+rVV10": [2.0, 4.0, 5.4], "optB88-vdW": [2.7, 4.5, 5.8], "RPBE": [2.1, 4.1, 5.4], "range": [0.7, 0.5, 0.4], "range_without_RPBE": [0.7, 0.5, 0.4]}}}, "in_rev-vdW-DF2": {"apart": {"Co(CH2CHCH2)(CO)2*": "Co to 3 Co and 2 Si; C to 1 Co (×3)", "Co(CO)2*": "Co to 2 Co and 2 Si; C to 1 Co", "CH2CHCH2*": "C to 1 Si; C to 1 Co (×2)"}, "along_the_path": {"before": {"eV_against_the_top_on_the_structures_mesh": -0.56, "parting_Co1–C2_Å": 2.07, "bonded": "Co to 2 Co and 2 Si; C to 1 Co (×2)"}, "top": {"eV_against_the_top_on_the_structures_mesh": 0.0, "parting_Co1–C2_Å": 2.94, "bonded": "Co to 2 Co and 2 Si; C to 1 Co and 1 Si; C to 1 Co"}, "after": {"eV_against_the_top_on_the_structures_mesh": -0.22, "parting_Co1–C2_Å": 3.74, "bonded": "Co to 2 Co and 2 Si; C to 1 Si; C to 1 Co"}}, "at_the_top": {"bonds_to_the_slab_Å": {"Co1–Si(s)": [2.18, 2.31], "Co1–Co(s)": [2.48, 2.79], "C7–Si(s)": [1.98], "C7–Co(s)": [2.29], "C12–Co(s)": [1.9]}, "own_bonds_Å": {"C2–C5": 1.35, "C5–C7": 1.5, "Co1–C10": 1.76, "C10–O11": 1.16, "Co1–C12": 1.88, "C12–O13": 1.18}, "bader_charge_e": -1.1, "bader_charges_e": {"Co1": 0.07, "C2": -0.06, "C5": -0.03, "C7": -0.65, "C10": 0.87, "O11": -1.13, "C12": 0.72, "O13": -1.09}, "work_function_eV": {"clean": 4.79, "with_it": 4.97}, "d_band_centre_of_the_bonded_atoms_when_clean_eV": -1.15, "largest_move_of_a_slab_atom_Å": 0.2, "wavenumbers_cm-1": "60i 50 62 68 82 116 141 164 194 205 216 228 282 329 400 423 461 479 501 525 551 661 902 920 967 1018 1086 1139 1282 1350 1398 1586 1808 1960 2563 2910 3026 3050 3142", "structure_Å": "Co1 0.00 0.00 1.33; C2 0.27 -2.07 3.40; H3 -0.73 -1.77 3.69; H4 1.11 -1.59 3.91; C5 0.47 -3.08 2.52; H6 1.50 -3.39 2.30; C7 -0.63 -3.80 1.81; H8 -1.55 -3.12 1.78; H9 -1.03 -4.67 2.36; C10 -1.21 0.49 2.50; O11 -2.03 0.89 3.22; C12 1.68 0.61 1.93; O13 2.23 0.94 2.92; Co(s) -1.72 0.03 -0.87; Si(s) 0.44 -0.96 -0.73; Si(s) -0.16 1.75 0.04; Co(s) 2.09 0.50 0.08; Si(s) -0.06 -4.60 0.09; Co(s) -1.14 -2.45 0.03"}}, "run_times": ["a search for a fragment's poses with the learned potential PET-MAD (109 atoms): 1,412 s on 16 vCPUs (AMD EPYC).", "a search for a step's saddles with the learned potential PET-MAD (109 atoms): 4,042 s on 16 vCPUs (AMD EPYC).", "rev-vdW-DF2 search for a saddle and its ends in our DFT code, with the learned potential PET-MAD choosing the steps, 2 runs (109 atoms): 1,232 to 1,874 s each on 16 vCPUs (AMD EPYC).", "rev-vdW-DF2 relaxation of a slab in our DFT code (96 atoms): 26 s on 16 vCPUs (AMD EPYC).", "rev-vdW-DF2 single point on a slab in our DFT code, with a search for lower electronic states, 3 runs (96 to 109 atoms): 18 to 699 s each on 16 vCPUs (AMD EPYC).", "r²SCAN+rVV10 single point on a slab in our DFT code, with a search for lower electronic states, 2 runs (96 to 109 atoms): 173 to 195 s each on 16 vCPUs (AMD EPYC).", "optB88-vdW single point on a slab in our DFT code, with a search for lower electronic states, 2 runs (96 to 109 atoms): 42 to 83 s each on 16 vCPUs (AMD EPYC).", "RPBE single point on a slab in our DFT code, with a search for lower electronic states, 2 runs (96 to 109 atoms): 36 to 89 s each on 16 vCPUs (AMD EPYC).", "searches for saddles and their ends with a learned potential, and not DFT (109 atoms): 51 s on one shared H100.", "rev-vdW-DF2 force constants of an adsorbate by finite differences in our DFT code, 3 runs (109 atoms): 711 to 902 s each on 16 vCPUs (AMD EPYC)."]}